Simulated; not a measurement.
{"formula": "CuAsP", "space_group": "P2_1/c", "property": "orbital make-up of the electronic states", "method": {"name": "r²SCAN, with Löwdin's projections of the states", "program": "our DFT code", "known_error": "In our tests on 61 crystals, our DFT code and VASP agreed within 0.05 eV on a centre and 1 point on a share nine times in ten, but another choice of orbitals often changes a share by 10 to 60% of itself, and typically moves a centre by 0.1 eV, or by 0.3 for an early metal's d and 0.7 for a metal's p."}, "notes": ["Our DFT code projects the states on free atoms' orbitals, made orthogonal by Löwdin's method, and our own script averages over energy, so counts and shares are approximate.", "A shell's centre is the mean energy of the middle 80% of its filled states, over all its element's atoms, and its marks are the means around their 10% and 90% points. Its count includes its share of the bonds, so a formally empty shell has one too.", "Energies are from the valence-band top, and states are counted down to −12 eV, or −17 for As 4s, As 4p and P 3p. A shell may have gaps between its marks, so its centre is a mean and needn't be a level. Weight in a distant band can pull a mark far out, and the centre too.", "The shares of the highest filled and the lowest empty state are means over any states that are degenerate with them. Those within 0.3 eV can differ, since a flatter band nearby can outweigh that state.", "The rest of the states lies in shells that aren't named, such as most elements' outer s, or in no orbital, as between the atoms. Most metals' empty p shells aren't projected on, so their neighbours' counts and shares take in part of that weight."], "values": {"filled_shells": {"Cu 3d": {"electrons_per_atom": 9.7, "centre_eV": -2.75, "lower_mark_eV": -4.1, "upper_mark_eV": -1.6}, "As 4s": {"electrons_per_atom": 1.7, "centre_eV": -11.33, "lower_mark_eV": -14.4, "upper_mark_eV": -4.8}, "As 4p": {"electrons_per_atom": 3.6, "centre_eV": -3.92, "lower_mark_eV": -8.1, "upper_mark_eV": -0.9}, "P 3p": {"electrons_per_atom": 3.4, "centre_eV": -4.83, "lower_mark_eV": -10.5, "upper_mark_eV": -1.4}}, "shares_within_0.3_eV_of_the_valence_band_top_percent": {"As 4p": 37, "Cu 3d": 29, "P 3p": 22, "As 4s": 1, "the rest": 11}, "shares_within_0.3_eV_of_the_conduction_band_bottom_percent": {"P 3p": 35, "As 4p": 28, "As 4s": 10, "Cu 3d": 9, "the rest": 18}, "shares_of_the_highest_filled_state_percent": {"As 4p": 47, "Cu 3d": 27, "P 3p": 18, "the rest": 8}, "shares_of_the_lowest_empty_state_percent": {"P 3p": 37, "As 4p": 19, "As 4s": 15, "Cu 3d": 9, "the rest": 20}}, "structure": {"cell": {"a": 5.929, "b": 4.973, "c": 7.771, "beta": 111.3}, "sites": [["Cu", "4e", 0.1603, 0.0477, 0.4378], ["As", "4e", 0.2349, 0.7148, 0.7024], ["P", "4e", 0.4106, 0.1173, 0.0777]], "relaxed_in": "r²SCAN", "starting_structure": "a calculated one, made by putting other elements into a structure from the Materials Project or the Crystallography Open Database and relaxing it with the learned potential PET-OMat"}, "ground_state": {"method": "r²SCAN", "program": "our DFT code", "energy_above_hull_meV_per_atom": 23, "magnetic_order": "none"}, "notes_on_the_results": {"notes": ["The remaining notes are on the crystal's structure and ground state.", "At its size, the gap in r²SCAN is typically 20 to 40% too narrow, by our tests, and can be under half the real one."]}, "run_times": {"this_property": ["Our DFT code, r²SCAN single point with density of states (12 atoms, 144 k-points, 880-point k-mesh for the density of states): 33 s on 16 vCPUs (AMD EPYC)."]}}